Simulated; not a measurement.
{"formula": "In2GaF5", "space_group": "I4mm", "property": "one free layer's structure and bands, and the energy to peel it off the crystal", "method": {"name": "r²SCAN+rVV10", "program": "dft", "known_error": "In our tests its exfoliation energies lay within the wide scatter of measurements for three crystals and 35% under the one measurement for a fourth, the gaps of 11 monolayers were on average a fifth narrower than tunnelling spectra give on a substrate (which itself narrows them), and the ionisation energies of three dichalcogenides were within 0.15 eV of the usual values on a substrate, so that with the narrow gaps their affinities came out 0.4 to 0.6 eV too large, while wide-gap BN's ionisation energy was 1.5 eV too small."}, "notes": ["Energies are for each Å² that the layer has in the crystal.", "A layer's two faces differ, and the crystal's layers all point one way, so the free layer's energy includes that of the field across it, which the crystal lacks.", "The layer is polar, so its ionisation energies and affinities are for its lower face and then its upper one, by the heights in its structure.", "The layer's values leave out spin–orbit coupling.", "The layer was relaxed with about 14 Å of vacuum between its images, keeping its symmetry, and wasn't tested for distortions or unstable vibrations. Its cell is converged to about 0.3% by its stress, with any steps made between relaxations in fixed cells.", "The space group and the ground state are the bulk crystal's, as are the sizes of the errors in the later notes, though their warnings about the method hold for the layer too.", "The remaining notes are on the crystal's structure and ground state.", "The gap of a halide in r²SCAN+rVV10 is typically 25 to 35% too narrow, by our tests."], "caution": "Some of these results are doubtful; see the notes after them.", "values": {"exfoliation_energy_meV_per_Å2": 26.3, "exfoliation_energy_meV_per_atom": 112, "exfoliation_energy_without_relaxing_the_layer_meV_per_Å2": 38.1, "exfoliation_energy_from_a_better_stacking_meV_per_Å2": 29.2, "layer_band_gap_eV": 2.68, "layer_gap_is_direct": false, "layer_least_direct_gap_eV": 3.47, "layer_valence_top_at": "Γ", "layer_conduction_bottom_at": "M", "layer_ionisation_energy_eV": [5.45, 8.05], "layer_electron_affinity_eV": [2.77, 5.37], "layer_step_in_vacuum_level_eV": 2.6, "layer_magnetic_order": "none", "layer_thickness_between_outermost_nuclei_Å": 3.81, "layer_strain_when_freed_percent": -4.7, "layer_spacing_in_the_crystal_Å": 4.42, "shortest_contact_between_layers_Å": 3.0}, "structure": {"free_layer": {"layer_group_in_its_standard_setting": "p4mm", "cell": {"a": 5.579, "b": 5.579, "gamma": 90.0}, "columns": ["element", "x", "y", "height_Å"], "atoms": [["In", 0.0, 0.5, -1.903], ["In", 0.5, 0.0, -1.903], ["Ga", 0.0, 0.0, 0.188], ["F", 0.2239, 0.2239, -0.524], ["F", 0.2239, 0.7761, -0.524], ["F", 0.7761, 0.2239, -0.524], ["F", 0.7761, 0.7761, -0.524], ["F", 0.0, 0.0, 1.903]], "relaxed_in": "r²SCAN+rVV10"}, "bulk_crystal": {"cell": {"a": 5.852, "c": 8.836}, "sites": [["In", "4b", 0, 0.5, 0], ["Ga", "2a", 0, 0, 0.2232], ["F", "2a", 0, 0, 0.4259], ["F", "8c", 0.2166, 0.2166, 0.1638]], "relaxed_in": "r²SCAN+rVV10", "starting_structure": "a calculated one from the Alexandria database"}}, "ground_state": {"method": "r²SCAN+rVV10", "program": "dft", "energy_above_hull_meV_per_atom": 122, "magnetic_order": "none"}, "notes_on_the_results": {"notes": ["By an estimate from runs of rigid layers, the crystal would gain 3.0 meV/Å² by sliding its layers to another stacking.", "Where the edges lie is less sure than the gap, since other valleys may come close.", "The layer's gap in HSE06 isn't given, since that is set up only for a layer with a gap of its own whose two faces' vacuum levels differ by under 0.5 eV.", "The shortest contact between the crystal's layers is In–F, which may be partly a chemical bond, unlike those in the van der Waals crystals of our tests.", "The remaining notes are on the crystal's structure and ground state.", "Another structure of this formula, one from Alexandria in space group C2/c, lies 86 meV per atom below the crystal."]}, "run_times": {"this_property": ["r²SCAN+rVV10 single point, 7 runs (8 atoms): from 7 s to 11 s (both of those: 96 k-points) on 4 vCPUs, summing to 60 s.", "r²SCAN+rVV10 relaxation in a fixed cell, 5 runs (8 atoms, 16 k-points, cell with vacuum): from 15 s (5 steps) to 18 s (6 steps) on 4 vCPUs (AMD EPYC), summing to 85 s.", "r²SCAN+rVV10 single point with band energies, 2 runs (8 atoms, 16 k-points, cell with vacuum): 11 s (bands at 12 k-points) and 16 s (bands at 24 k-points) on 4 vCPUs (AMD EPYC).", "Together these used 11 vCPU-minutes."]}}